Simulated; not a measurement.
{"formula": "CsMnZr6I14", "space_group": "Cmce", "property": "relaxed structure and formation energy", "method": {"name": "r²SCAN+rVV10", "program": "our DFT code"}, "notes": ["The values with spin–orbit coupling rest on a further run, with no atom moved. All the others leave it out. In our tests on six compounds, our DFT code and VASP differed by 0.01 eV per atom on average in the coupling's effect on the formation energy.", "The hull is built from a list of measured and predicted phases of these elements, in the same method. Most of those were relaxed by a learned potential and then loosely by DFT, which in a few left the potential's cell as it was.", "In our tests the cohesive energies of 22 transition metals missed by 0.4 eV per atom on average, and a compound carries its elements' errors in proportion.", "A label such as Zr1 counts that element's sites, in the structure's order.", "Our list of phases has no other structure of this formula, so none was compared.", "The gap of a halide in r²SCAN+rVV10 is typically 25 to 35% too narrow, by our tests."], "values": {"formation_energy_eV_per_atom": -1.139, "energy_above_hull_meV_per_atom": 0, "cohesive_energy_eV_per_atom": 3.89, "band_gap_eV": 1.11, "gap_is_direct": false, "least_direct_gap_eV": 1.16, "density_g_per_cm3": 5.44, "volume_Å3_per_atom": 34.84, "magnetic_order": "none", "formation_energy_with_spin_orbit_eV_per_atom": -1.123, "band_gap_with_spin_orbit_eV": 1.09, "least_direct_gap_with_spin_orbit_eV": 1.15, "dimensions_of_bonding": 3, "is_polar": false, "nearest_neighbours_Å": {"Mn–Zr": 2.44, "Zr–I": 2.9, "Cs–I": 3.92}, "neighbours": {"Cs": "12 I at 3.92 to 4.20 Å [CsI₁₂ cuboctahedron]", "Mn": "6 Zr (2 at 2.44 and 4 at 2.50 Å) [octahedron]", "Zr1": "1 Mn at 2.44 Å, 5 I (4 at 2.91 and 1 at 3.39 Å) and 4 Zr (2 at 3.49 and 2 at 3.50 Å)", "Zr2": "1 Mn at 2.50 Å, 5 I at 2.90 to 3.16 Å and 4 Zr at 3.49 to 3.56 Å", "I1, I4 and I5": "2 Zr at 2.90 to 2.93 Å (73 to 75° apart) and 1 Cs at 3.99 to 4.20 Å", "I2": "2 Zr at 3.16 Å (133° apart)", "I3": "3 Zr (2 at 2.97 and 1 at 3.39 Å, the nearest two 74° apart) and 1 Cs at 3.92 Å"}, "lowest_mixture_of_other_formulas": [{"formula": "MnZr6I12", "space_group": "R-3", "share_of_atoms": 0.792, "formation_energy_eV_per_atom": -1.012, "structure_is_by_analogy": true}, {"formula": "Cs2ZrI6", "space_group": "Fm-3m", "share_of_atoms": 0.204, "formation_energy_eV_per_atom": -1.472, "structure_is_from": "the Materials Project"}, {"formula": "Mn", "share_of_atoms": 0.004}], "energy_above_that_mixture_meV_per_atom": -36}, "measured": ["Measured at an unlisted temperature: a = 16.088 Å, b = 14.409 Å and c = 13.140 Å (Hughbanks et al., Journal of the American Chemical Society 110, 1511, 1988; COD 4124440). The relaxed volume is 0.7% larger. In the measured cell, the relaxed fractional coordinates put every atom within 0.02 Å of its measured place.", "Measured: volume 34.61 Å³/atom (diffraction)."], "structure": {"cell": {"a": 16.135, "b": 14.437, "c": 13.162}, "sites": [["Cs", "4a", 0, 0, 0], ["Mn", "4b", 0.5, 0, 0], ["Zr", "8f", 0, 0.14, 0.3967], ["Zr", "16g", 0.1103, 0.0677, 0.6111], ["I", "8d", 0.2471, 0, 0], ["I", "8e", 0.25, 0.3459, 0.25], ["I", "8f", 0, 0.1606, 0.7603], ["I", "16g", 0.1253, 0.0886, 0.2484], ["I", "16g", 0.1257, 0.2456, 0.5052]], "relaxed_in": "r²SCAN+rVV10", "before_relaxation": {"source": "a measured one from the Crystallography Open Database", "space_group": "Cmce", "cell": {"a": 16.088, "b": 14.409, "c": 13.14}, "sites": [["Cs", "4a", 0, 0, 0], ["Mn", "4b", 0.5, 0, 0], ["Zr", "8f", 0, 0.141, 0.3963], ["Zr", "16g", 0.1111, 0.0679, 0.6119], ["I", "8d", 0.2471, 0, 0], ["I", "8e", 0.25, 0.3463, 0.25], ["I", "8f", 0, 0.1606, 0.7599], ["I", "16g", 0.1254, 0.0888, 0.2491], ["I", "16g", 0.1257, 0.2452, 0.5055]]}}, "notes_on_the_results": {"notes": ["DFT reaches this structure both by itself and after a learned potential has taken the relaxation's first steps. No distortion of lower symmetry was looked for, except any that an order of spins or orbitals brings, so the crystal may be unstable against one.", "Through its 5 I, each Zr shares corners with 6 Zr (Zr–I–Zr 73 to 137°). That count leaves out Cs and Mn.", "The formation energy is relative to bcc Cs, antiferromagnetic δ-Mn (lower in r²SCAN+rVV10 than its usual form), ω-Zr (lower in r²SCAN+rVV10 than its usual form) and solid I₂.", "The relaxed crystal is itself among the listed phases, one from the Materials Project, and the Materials Project or the COD lists a sample in its space group.", "No lower state came from starting with parallel or opposed spins.", "The band gap is indirect, from Γ to the zone-boundary point k = (1, 0, 0). The least direct gap lies at the zone-boundary point k = (1, 0, 0). Here k is in the reciprocal axes of the conventional cell."], "on_the_method": {"known_error": "On compounds with a large volume per atom in our tests, it missed measured formation enthalpies by 0.06 eV per atom and volumes by 1.7% on average. Its competing phases and elements may have used any of our builds. Put on one zero, their energies agreed within 0.13 meV per atom in nine of ten, but about one magnetic run in fifty ended in another state."}}, "run_times": {"relaxation_and_ground_state": ["The learned potential PET-OMat, first guess at the structure, which DFT may not use (44 atoms): 9 s on 4 vCPUs (Intel Xeon).", "Our DFT code, r²SCAN+rVV10 single point, 4 runs (44 atoms): from 34 s (4 k-points, spin-polarised, light settings) to 64 s (8 k-points, spin-polarised) on 16 vCPUs (Intel Xeon), summing to 2.9 min.", "Our DFT code, r²SCAN+rVV10 single point, 2 runs (44 atoms, 4 k-points): 28 s and 32 s (light settings) on 4 vCPUs (Intel Xeon).", "Our DFT code, r²SCAN+rVV10 relaxation, 3 runs (44 atoms): from 17 s (4 k-points, 4 steps) to 29 s (8 k-points, 7 steps) on 16 vCPUs, summing to 72 s.", "Our DFT code, r²SCAN+rVV10 single point with band energies, 2 runs (44 atoms, 8 k-points): 51 s (bands at 26 k-points) and 53 s (bands at 17 k-points) on 16 vCPUs (Intel Xeon).", "Our DFT code, r²SCAN+rVV10+SOC single point with band energies (44 atoms, 4 k-points, bands at 10 k-points): 68 s on 16 vCPUs (AMD EPYC).", "Together these used 1.9 vCPU-hours."]}}